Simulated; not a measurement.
{"formula": "Rh2Ge", "space_group": "P6_3/mmc", "property": "band gap", "method": {"name": "HSE06, without phonons or spin–orbit coupling", "program": "dft", "known_error": "In our tests HSE06 closed several narrow gaps, of up to 0.3 eV, and an optical one of 0.75 eV. A zero can also be false where the real crystal has a lower symmetry."}, "structure": {"cell": {"a": 4.22, "c": 5.425}, "sites": [["Rh", "2a", 0, 0, 0], ["Rh", "2c", "1/3", "2/3", 0.25], ["Ge", "2d", "1/3", "2/3", 0.75]], "relaxed_in": "r²SCAN", "starting_structure": "a calculated one from the Alexandria database"}, "values": {"band_gap_eV": 0.0}, "ground_state": {"method": "r²SCAN", "program": "dft", "energy_above_hull_meV_per_atom": 105, "band_gap_eV": 0.0, "magnetic_order": "none"}, "notes_on_the_results": {"notes": ["The remaining notes are on the crystal's structure and ground state.", "The crystal lies 105 meV per atom above another structure of this formula, a measured one (COD 9009208) in space group Pnma."]}, "run_times": {"this_property": ["HSE06 single point with band energies (6 atoms, 245 k-points, bands at 5 k-points): 37 s on 16 vCPUs (Intel Xeon)."]}}